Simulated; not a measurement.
{"series": "On NiF₂(110), one Ni atom takes one Me₂amd after another", "what_changes": "their number", "about": "These values are gathered from the members' own records, and the series may have further members that aren't given here. A pair of members is compared in the methods that have both. The methods disagree on it if two put it in opposite orders, each by more than any stated margin, and it's otherwise too close to tell if one is within that margin. Signs are counted likewise. A percentage is null where the mean size is within the margin. Agreement between methods doesn't show that they're right.", "quantities": [{"quantity": "the energy to take up the last ligand from its acid, in eV", "methods_and_checks": ["A model of a step in thermal atomic layer etching. Materials and reagents are varied systematically, so this pair needn't be a known or workable etch. Each value is the energy of its equation's right side less the left, so a large positive one is a very unfavourable step. What isn't in square brackets is a gas. Each gas is the one written molecule, though some would condense or form dimers, as those of Al and Ga do strongly. Plane-wave PAW DFT, with no zero-point terms. Learned potentials proposed the structures, r²SCAN+rVV10 converged them, and any other method is a single point on those. RPBE has no dispersion term, so can put a state that dispersion binds, as it does a large adsorbed molecule, far too high. This sort missed our check against the temperatures at which chlorosilanes and TiCl₄ begin to etch fluoride powders, which tests only an order. Over 17 cases, the energy of an atom's whole removal from one flat face in r²SCAN+rVV10 put 28 of 38 like pairs (74%) in the measured order, where the mark was 75% and chance gives 50%. Those cases rest on seven slabs, and no other ligand or sort of surface was tested. With two or more ligands on the atom, one search alone can miss a far lower form. "], "members": [{"member": "1", "note": "[surface] + H(Me₂amd) → [Ni with 1 Me₂amd] + HF. Me₂amd is N,N'-dimethylacetamidinate. rev-vdW-DF2 is less sure here.", "r²SCAN+rVV10": -0.93, "HSE06-D3(BJ)": -0.74, "rev-vdW-DF2": -1.08, "RPBE": 0.09, "ωB97M-V": -0.83}, {"member": "2", "note": "[Ni with 1 Me₂amd] + H(Me₂amd) → [Ni with 2 Me₂amd] + HF. With 2 Me₂amd, a form with a ligand on a neighbouring atom may lie lower. Me₂amd is N,N'-dimethylacetamidinate. HSE06-D3(BJ) and rev-vdW-DF2 are less sure here. Its own record lists a doubt.", "r²SCAN+rVV10": 1.11, "HSE06-D3(BJ)": 1.27, "rev-vdW-DF2": 0.93, "RPBE": 2.19, "ωB97M-V": 1.12}], "agreement": {"margin": 0.03, "all methods but RPBE": {"on_each_member's_sign": {"agree": 2, "disagree": 0}, "on_each_pair's_order": {"agree": 1, "disagree": 0}}, "all methods": {"on_each_member's_sign": {"agree": 1, "disagree": 1}, "on_each_pair's_order": {"agree": 1, "disagree": 0}}, "HSE06-D3(BJ) against r²SCAN+rVV10": {"on_each_member's_sign": {"agree": 2, "disagree": 0}, "on_each_pair's_order": {"agree": 1, "disagree": 0}, "mean_difference": 0.175, "mean_absolute_difference_as_percent_of_the_mean_size": 17.2, "mean_absolute_difference_in_changes_between_members_as_percent_of_their_mean_size": 1.5}, "rev-vdW-DF2 against r²SCAN+rVV10": {"on_each_member's_sign": {"agree": 2, "disagree": 0}, "on_each_pair's_order": {"agree": 1, "disagree": 0}, "mean_difference": -0.165, "mean_absolute_difference_as_percent_of_the_mean_size": 16.2, "mean_absolute_difference_in_changes_between_members_as_percent_of_their_mean_size": 1.5}, "ωB97M-V against r²SCAN+rVV10": {"on_each_member's_sign": {"agree": 2, "disagree": 0}, "on_each_pair's_order": {"agree": 1, "disagree": 0}, "mean_difference": 0.055, "mean_absolute_difference_as_percent_of_the_mean_size": 5.4, "mean_absolute_difference_in_changes_between_members_as_percent_of_their_mean_size": 4.4}, "RPBE against r²SCAN+rVV10": {"on_each_member's_sign": {"agree": 1, "disagree": 1}, "on_each_pair's_order": {"agree": 1, "disagree": 0}, "mean_difference": 1.05, "mean_absolute_difference_as_percent_of_the_mean_size": 102.9, "mean_absolute_difference_in_changes_between_members_as_percent_of_their_mean_size": 2.9}}}, {"quantity": "the energy for the atom to leave with its ligands, in eV", "methods_and_checks": ["A model of a step in thermal atomic layer etching. Materials and reagents are varied systematically, so this pair needn't be a known or workable etch. Each value is the energy of its equation's right side less the left, so a large positive one is a very unfavourable step. What isn't in square brackets is a gas. Each gas is the one written molecule, though some would condense or form dimers, as those of Al and Ga do strongly. Plane-wave PAW DFT, with no zero-point terms. Learned potentials proposed the structures, r²SCAN+rVV10 converged them, and any other method is a single point on those. RPBE has no dispersion term, so can put a state that dispersion binds, as it does a large adsorbed molecule, far too high. This sort missed our check against the temperatures at which chlorosilanes and TiCl₄ begin to etch fluoride powders, which tests only an order. Over 17 cases, the energy of an atom's whole removal from one flat face in r²SCAN+rVV10 put 28 of 38 like pairs (74%) in the measured order, where the mark was 75% and chance gives 50%. Those cases rest on seven slabs, and no other ligand or sort of surface was tested. With two or more ligands on the atom, one search alone can miss a far lower form. "], "members": [{"member": "1", "note": "[Ni with 1 Me₂amd] → [vacancy] + NiF(Me₂amd). In r²SCAN+rVV10 the vacancy can heal by 0.9 eV. HSE06-D3(BJ) and rev-vdW-DF2 are less sure here.", "r²SCAN+rVV10": 5.98, "HSE06-D3(BJ)": 5.37, "rev-vdW-DF2": 4.63, "RPBE": 2.27, "ωB97M-V": 5.96}, {"member": "2", "note": "[Ni with 2 Me₂amd] → [vacancy] + Ni(Me₂amd)₂. With 2 Me₂amd, a form with a ligand on a neighbouring atom may lie lower. The Ni ion's spin changes, on which methods differ much. In r²SCAN+rVV10 the vacancy can heal by 0.9 eV. HSE06-D3(BJ) and rev-vdW-DF2 are less sure here. Its own record lists a doubt.", "r²SCAN+rVV10": 4.49, "HSE06-D3(BJ)": 3.89, "rev-vdW-DF2": 2.91, "RPBE": -0.23, "ωB97M-V": 4.63}], "agreement": {"margin": 0.03, "all methods but RPBE": {"on_each_member's_sign": {"agree": 2, "disagree": 0}, "on_each_pair's_order": {"agree": 1, "disagree": 0}}, "all methods": {"on_each_member's_sign": {"agree": 1, "disagree": 1}, "on_each_pair's_order": {"agree": 1, "disagree": 0}}, "HSE06-D3(BJ) against r²SCAN+rVV10": {"on_each_member's_sign": {"agree": 2, "disagree": 0}, "on_each_pair's_order": {"agree": 1, "disagree": 0}, "mean_difference": -0.605, "mean_absolute_difference_as_percent_of_the_mean_size": 11.6, "mean_absolute_difference_in_changes_between_members_as_percent_of_their_mean_size": 0.7}, "rev-vdW-DF2 against r²SCAN+rVV10": {"on_each_member's_sign": {"agree": 2, "disagree": 0}, "on_each_pair's_order": {"agree": 1, "disagree": 0}, "mean_difference": -1.47, "mean_absolute_difference_as_percent_of_the_mean_size": 28.0, "mean_absolute_difference_in_changes_between_members_as_percent_of_their_mean_size": 15.4}, "ωB97M-V against r²SCAN+rVV10": {"on_each_member's_sign": {"agree": 2, "disagree": 0}, "on_each_pair's_order": {"agree": 1, "disagree": 0}, "mean_difference": 0.06, "mean_absolute_difference_as_percent_of_the_mean_size": 1.5, "mean_absolute_difference_in_changes_between_members_as_percent_of_their_mean_size": 10.7}, "RPBE against r²SCAN+rVV10": {"on_each_member's_sign": {"agree": 1, "disagree": 1}, "on_each_pair's_order": {"agree": 1, "disagree": 0}, "mean_difference": -4.22, "mean_absolute_difference_as_percent_of_the_mean_size": 80.5, "mean_absolute_difference_in_changes_between_members_as_percent_of_their_mean_size": 67.8}}}, {"quantity": "the energy of the whole removal from this site, in eV", "methods_and_checks": ["A model of a step in thermal atomic layer etching. Materials and reagents are varied systematically, so this pair needn't be a known or workable etch. Each value is the energy of its equation's right side less the left, so a large positive one is a very unfavourable step. What isn't in square brackets is a gas. Each gas is the one written molecule, though some would condense or form dimers, as those of Al and Ga do strongly. Plane-wave PAW DFT, with no zero-point terms. Learned potentials proposed the structures, r²SCAN+rVV10 converged them, and any other method is a single point on those. RPBE has no dispersion term, so can put a state that dispersion binds, as it does a large adsorbed molecule, far too high. This sort missed our check against the temperatures at which chlorosilanes and TiCl₄ begin to etch fluoride powders, which tests only an order. Over 17 cases, the energy of an atom's whole removal from one flat face in r²SCAN+rVV10 put 28 of 38 like pairs (74%) in the measured order, where the mark was 75% and chance gives 50%. Those cases rest on seven slabs, and no other ligand or sort of surface was tested. With two or more ligands on the atom, one search alone can miss a far lower form. "], "members": [{"member": "1", "note": "[surface] + H(Me₂amd) → [vacancy] + NiF(Me₂amd) + HF. In r²SCAN+rVV10 the vacancy can heal by 0.9 eV. HSE06-D3(BJ) and rev-vdW-DF2 are less sure here.", "r²SCAN+rVV10": 5.05, "HSE06-D3(BJ)": 4.63, "rev-vdW-DF2": 3.55, "RPBE": 2.36, "ωB97M-V": 5.13}, {"member": "2", "note": "[surface] + 2 H(Me₂amd) → [vacancy] + Ni(Me₂amd)₂ + 2 HF. The Ni ion's spin changes, on which methods differ much. In r²SCAN+rVV10 the vacancy can heal by 0.9 eV. HSE06-D3(BJ) and rev-vdW-DF2 are less sure here. Its own record lists a doubt.", "r²SCAN+rVV10": 4.68, "HSE06-D3(BJ)": 4.42, "rev-vdW-DF2": 2.77, "RPBE": 2.05, "ωB97M-V": 4.92}], "agreement": {"margin": 0.03, "all methods but RPBE": {"on_each_member's_sign": {"agree": 2, "disagree": 0}, "on_each_pair's_order": {"agree": 1, "disagree": 0}}, "all methods": {"on_each_member's_sign": {"agree": 2, "disagree": 0}, "on_each_pair's_order": {"agree": 1, "disagree": 0}}, "HSE06-D3(BJ) against r²SCAN+rVV10": {"on_each_member's_sign": {"agree": 2, "disagree": 0}, "on_each_pair's_order": {"agree": 1, "disagree": 0}, "mean_difference": -0.34, "mean_absolute_difference_as_percent_of_the_mean_size": 7.0, "mean_absolute_difference_in_changes_between_members_as_percent_of_their_mean_size": 43.2}, "rev-vdW-DF2 against r²SCAN+rVV10": {"on_each_member's_sign": {"agree": 2, "disagree": 0}, "on_each_pair's_order": {"agree": 1, "disagree": 0}, "mean_difference": -1.7, "mean_absolute_difference_as_percent_of_the_mean_size": 35.0, "mean_absolute_difference_in_changes_between_members_as_percent_of_their_mean_size": 110.8}, "ωB97M-V against r²SCAN+rVV10": {"on_each_member's_sign": {"agree": 2, "disagree": 0}, "on_each_pair's_order": {"agree": 1, "disagree": 0}, "mean_difference": 0.16, "mean_absolute_difference_as_percent_of_the_mean_size": 3.3, "mean_absolute_difference_in_changes_between_members_as_percent_of_their_mean_size": 43.2}, "RPBE against r²SCAN+rVV10": {"on_each_member's_sign": {"agree": 2, "disagree": 0}, "on_each_pair's_order": {"agree": 1, "disagree": 0}, "mean_difference": -2.66, "mean_absolute_difference_as_percent_of_the_mean_size": 54.7, "mean_absolute_difference_in_changes_between_members_as_percent_of_their_mean_size": 16.2}}}, {"quantity": "the energy of the whole removal from the bulk crystal, in eV", "methods_and_checks": ["A model of a step in thermal atomic layer etching. Materials and reagents are varied systematically, so this pair needn't be a known or workable etch. Each value is the energy of its equation's right side less the left, so a large positive one is a very unfavourable step. What isn't in square brackets is a gas. Each gas is the one written molecule, though some would condense or form dimers, as those of Al and Ga do strongly. Plane-wave PAW DFT, with no zero-point terms. Learned potentials proposed the structures, r²SCAN+rVV10 converged them, and any other method is a single point on those. RPBE has no dispersion term, so can put a state that dispersion binds, as it does a large adsorbed molecule, far too high. This sort missed our check against the temperatures at which chlorosilanes and TiCl₄ begin to etch fluoride powders, which tests only an order. Over 17 cases, the energy of an atom's whole removal from one flat face in r²SCAN+rVV10 put 28 of 38 like pairs (74%) in the measured order, where the mark was 75% and chance gives 50%. Those cases rest on seven slabs, and no other ligand or sort of surface was tested. With two or more ligands on the atom, one search alone can miss a far lower form. "], "members": [{"member": "1", "note": "[Ni's share of the crystal] + H(Me₂amd) → NiF(Me₂amd) + HF.", "r²SCAN+rVV10": 3.09, "HSE06-D3(BJ)": 2.82, "rev-vdW-DF2": 2.03, "RPBE": 1.27, "ωB97M-V": 3.14}, {"member": "2", "note": "[Ni's share of the crystal] + 2 H(Me₂amd) → Ni(Me₂amd)₂ + 2 HF. The Ni ion's spin changes, on which methods differ much. Its own record lists a doubt.", "r²SCAN+rVV10": 2.71, "HSE06-D3(BJ)": 2.61, "rev-vdW-DF2": 1.25, "RPBE": 0.96, "ωB97M-V": 2.93}], "agreement": {"margin": 0.03, "all methods but RPBE": {"on_each_member's_sign": {"agree": 2, "disagree": 0}, "on_each_pair's_order": {"agree": 1, "disagree": 0}}, "all methods": {"on_each_member's_sign": {"agree": 2, "disagree": 0}, "on_each_pair's_order": {"agree": 1, "disagree": 0}}, "HSE06-D3(BJ) against r²SCAN+rVV10": {"on_each_member's_sign": {"agree": 2, "disagree": 0}, "on_each_pair's_order": {"agree": 1, "disagree": 0}, "mean_difference": -0.185, "mean_absolute_difference_as_percent_of_the_mean_size": 6.4, "mean_absolute_difference_in_changes_between_members_as_percent_of_their_mean_size": 44.7}, "rev-vdW-DF2 against r²SCAN+rVV10": {"on_each_member's_sign": {"agree": 2, "disagree": 0}, "on_each_pair's_order": {"agree": 1, "disagree": 0}, "mean_difference": -1.26, "mean_absolute_difference_as_percent_of_the_mean_size": 43.4, "mean_absolute_difference_in_changes_between_members_as_percent_of_their_mean_size": 105.3}, "ωB97M-V against r²SCAN+rVV10": {"on_each_member's_sign": {"agree": 2, "disagree": 0}, "on_each_pair's_order": {"agree": 1, "disagree": 0}, "mean_difference": 0.135, "mean_absolute_difference_as_percent_of_the_mean_size": 4.7, "mean_absolute_difference_in_changes_between_members_as_percent_of_their_mean_size": 44.7}, "RPBE against r²SCAN+rVV10": {"on_each_member's_sign": {"agree": 2, "disagree": 0}, "on_each_pair's_order": {"agree": 1, "disagree": 0}, "mean_difference": -1.78, "mean_absolute_difference_as_percent_of_the_mean_size": 61.6, "mean_absolute_difference_in_changes_between_members_as_percent_of_their_mean_size": 18.4}}}]}